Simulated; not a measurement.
{"formula": "Y2O2Se", "space_group": "P6_3/mmc", "property": "relaxed structure and formation energy", "method": {"name": "r²SCAN", "program": "dft", "known_error": "On oxides and halides in our tests, it missed measured formation enthalpies by 0.07 eV per atom and volumes by 1% on average. Its competing phases and elements may have used any of our builds. Put on one zero, their energies agreed within 0.13 meV per atom in nine of ten, but about one magnetic run in fifty ended in another state."}, "notes": ["A learned potential took the relaxation's first steps, and DFT finished it. No distortion of lower symmetry was looked for, except any that an order of spins or orbitals brings, so the crystal may be unstable against one.", "The hull is built from a list of measured and predicted phases of these elements, in the same method. Most of those were relaxed by a learned potential and then loosely by DFT, which in a few left the potential's cell as it was.", "In our tests the cohesive energies of 22 transition metals missed by 0.4 eV per atom on average, and a compound carries its elements' errors in proportion.", "The formation energy is relative to hcp Y (ferromagnetic in r²SCAN, unlike the real metal; the moments lower that metal by about 40 meV per Y atom), O₂ molecules and trigonal Se.", "The gap in r²SCAN is typically 20 to 30% too narrow, by our tests."], "caution": "Some of these results are doubtful; see the notes after them.", "values": {"formation_energy_eV_per_atom": -3.419, "energy_above_hull_meV_per_atom": 0, "cohesive_energy_eV_per_atom": 6.71, "band_gap_eV": 2.48, "gap_is_direct": false, "least_direct_gap_eV": 2.7, "density_g_per_cm3": 5.53, "volume_Å3_per_atom": 17.35, "magnetic_order": "none", "dimensions_of_bonding": 3, "is_polar": false, "nearest_neighbours_Å": {"Y–O": 2.28, "Y–Se": 2.98}, "neighbours": {"Y": "4 O at 2.28 Å and 3 Se at 2.98 Å", "O": "4 Y at 2.28 Å", "Se": "6 Y at 2.98 Å"}, "shortest_distances_of_other_pairs_Å": {"Y–Y": 3.6}, "lowest_mixture_of_other_formulas": [{"formula": "Y2O3", "space_group": "Ia-3", "share_of_atoms": 0.5, "formation_energy_eV_per_atom": -3.871, "structure_is_from": "the Materials Project"}, {"formula": "Y2OSe2", "space_group": "Pnma", "share_of_atoms": 0.5, "formation_energy_eV_per_atom": -2.796, "structure_is_by_analogy": true}], "energy_above_that_mixture_meV_per_atom": -85}, "structure": {"cell": {"a": 3.826, "c": 13.682}, "sites": [["Y", "4f", "1/3", "2/3", 0.1039], ["O", "4f", "1/3", "2/3", 0.5629], ["Se", "2b", 0, 0, 0.25]], "relaxed_in": "r²SCAN", "before_relaxation": {"source": "a calculated one from the Alexandria database", "space_group": "P6_3/mmc", "cell": {"a": 3.854, "c": 13.779}, "sites": [["Y", "4f", "1/3", "2/3", 0.1043], ["O", "4f", "1/3", "2/3", 0.5633], ["Se", "2b", 0, 0, 0.25]]}}, "notes_on_the_results": {"notes": ["Through its 4 O and 3 Se, Y shares a face with 1 Y, edges with 9 Y, and corners with 6 Y.", "Another structure of this formula, one from the Materials Project in space group P-3m1, lies 2 meV per atom below the crystal, which counts as a tie, and has nearly the same volume.", "No moments survive from a start with parallel spins.", "The band gap is indirect, from Γ to K. The least direct gap lies at Γ."]}, "run_times": {"relaxation_and_ground_state": ["The learned potential PET-MAD, first guess at the structure, which DFT may not use (10 atoms): 13 s on 4 vCPUs (Intel Xeon).", "r²SCAN single point, 2 runs (10 atoms): 7 s (300 k-points) and 8 s (72 k-points, spin-polarised) on 4 vCPUs (AMD EPYC).", "r²SCAN relaxation (10 atoms, 72 k-points, 6 steps): 9 s on 4 vCPUs (AMD EPYC).", "r²SCAN single point with band energies, 2 runs (10 atoms, 72 k-points): 6 s (bands at 12 k-points) and 8 s (bands at 57 k-points) on 4 vCPUs (AMD EPYC).", "Together these used 3.4 vCPU-minutes."]}}